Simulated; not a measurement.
{"formula": "Tl10Hg3Cl16", "space_group": "I4/m", "property": "Bader charges", "method": {"name": "r²SCAN+rVV10, with Bader's analysis of the density", "program": "our DFT code", "known_error": "In our tests on over 100 crystals, our DFT code's and VASP's mean charges of an element differed by 0.01 e in the median, and by about 0.3 e at most, in perchlorates, where our DFT code's match a calculation with all the electrons."}, "notes": ["Sites are numbered by element in the order of the structure's list, and are given only where an element's atoms differ by 0.05 e or more.", "A Bader charge is not an oxidation state: in a salt it's usually smaller, and in an alloy it also counts how the atoms share the space.", "Our own script averages the atoms' charges, and gives any maximum of the density on a bond between two like atoms of a non-metal or metalloid to those atoms.", "The values leave out spin–orbit coupling.", "The remaining notes are on the crystal's structure and ground state.", "Without spin–orbit coupling, the gap in r²SCAN+rVV10 of a halide of Tl or Pb is typically about 10% too narrow."], "structure": {"cell": {"a": 8.306, "c": 23.699}, "sites": [["Tl", "4e", 0, 0, 0.2632], ["Tl", "16i", 0.1326, 0.3363, 0.4105], ["Hg", "2a", 0, 0, 0], ["Hg", "4d", 0, 0.5, 0.25], ["Cl", "4e", 0, 0, 0.1002], ["Cl", "4e", 0, 0, 0.3993], ["Cl", "8h", 0.1512, 0.3257, 0], ["Cl", "16i", 0.173, 0.665, 0.3148]], "relaxed_in": "r²SCAN+rVV10", "starting_structure": "a calculated one from the Materials Project"}, "values": {"mean_charges_e": {"Tl": 0.75, "Hg": 0.86, "Cl": -0.63}, "charges_of_unlike_sites_e": {"Cl1": -0.52, "Cl2": -0.69, "Cl3": -0.7, "Cl4": -0.61}, "mean_basin_volumes_Å3": {"Tl": 28.8, "Hg": 22.1, "Cl": 28.9}}, "ground_state": {"method": "r²SCAN+rVV10", "program": "our DFT code", "energy_above_hull_meV_per_atom": 9, "magnetic_order": "none"}, "run_times": {"this_property": ["Our DFT code, r²SCAN+rVV10 single point with Bader charges (29 atoms, 75 k-points): 25 s on 16 vCPUs (AMD EPYC)."]}}